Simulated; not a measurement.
{"formula": "Ca2Sc3Bi4", "space_group": "P2_1/c", "property": "relaxed structure and formation energy", "method": {"name": "r²SCAN+rVV10", "program": "dft", "known_error": "On compounds with a large volume per atom in our tests, it missed measured formation enthalpies by 0.06 eV per atom and volumes by 1.7% on average. Its competing phases and elements may have used any of our builds. Put on one zero, their energies agreed within 0.13 meV per atom in nine of ten, but about one magnetic run in fifty ended in another state."}, "notes": ["A learned potential took the relaxation's first steps, and DFT finished it. No distortion of lower symmetry was looked for, except any that an order of spins or orbitals brings, so the crystal may be unstable against one.", "The hull is built from a list of measured and predicted phases of these elements, in the same method. Most of those were relaxed by a learned potential and then loosely by DFT, which in a few left the potential's cell as it was.", "In our tests the cohesive energies of 22 transition metals missed by 0.4 eV per atom on average, and a compound carries its elements' errors in proportion.", "Without spin–orbit coupling, which lowers free atoms of Tl, Pb, Bi and Po, the cohesive energy is too high.", "The states at the Fermi level are averaged over about 0.1 eV.", "A label such as Sc1 counts that element's sites, in the structure's order.", "The formation energy is relative to fcc Ca, hcp Sc (ferromagnetic in r²SCAN+rVV10, unlike the real metal; the moments lower that metal by about 40 meV per Sc atom) and rhombohedral Bi.", "Our list of phases has no other structure of this formula, so none was compared."], "caution": "Some of these results are doubtful; see the notes after them.", "structure": {"cell": {"a": 8.186, "b": 8.126, "c": 8.114, "beta": 113.89}, "sites": [["Ca", "4e", 0.3122, 0.1774, 0.456], ["Sc", "2a", 0, 0, 0], ["Sc", "4e", 0.2492, 0.6462, 0.2551], ["Bi", "4e", 0.0005, 0.6527, 0.8515], ["Bi", "4e", 0.4049, 0.5467, 0.668]], "relaxed_in": "r²SCAN+rVV10", "before_relaxation": {"source": "a guess, made by putting other elements into another crystal's structure, and relaxing or resizing it with learned potentials", "space_group": "P2_1/c", "cell": {"a": 8.208, "b": 8.242, "c": 8.13, "beta": 113.87}, "sites": [["Ca", "4e", 0.3152, 0.1797, 0.4509], ["Sc", "2a", 0, 0, 0], ["Sc", "4e", 0.2512, 0.6327, 0.2548], ["Bi", "4e", 0.005, 0.6574, 0.8516], ["Bi", "4e", 0.4038, 0.5558, 0.6686]]}}, "values": {"formation_energy_eV_per_atom": -0.92, "energy_above_hull_meV_per_atom": 0, "cohesive_energy_eV_per_atom": 3.95, "band_gap_eV": 0.0, "states_at_fermi_level_per_eV_per_atom": 0.41, "unenhanced_sommerfeld_coefficient_mJ_per_K2_per_mol_of_atoms": 0.96, "density_g_per_cm3": 7.07, "volume_Å3_per_atom": 27.41, "magnetic_order": "ferromagnetic", "kind_of_order_is_decided_in_this_method": true, "net_moment_μB_per_formula_unit": 1.0, "formation_energy_with_spin_orbit_eV_per_atom": -0.894, "band_gap_with_spin_orbit_eV": 0.0, "states_at_fermi_level_with_spin_orbit_per_eV_per_atom": 0.42, "dimensions_of_bonding": 3, "is_polar": false, "nearest_neighbours_Å": {"Sc–Bi": 2.95, "Ca–Bi": 3.08}, "neighbours": {"Ca": "7 Bi at 3.08 to 3.65 Å and 4 Sc at 3.69 to 3.83 Å", "Sc1": "6 Bi (2 at 3.05, 2 at 3.07 and 2 at 3.11 Å), 4 Sc (2 at 3.58 and 2 at 3.65 Å) and 4 Ca (2 at 3.78 and 2 at 3.83 Å)", "Sc2": "6 Bi at 2.95 to 3.17 Å, 2 Sc at 3.58 and 3.65 Å and 2 Ca at 3.69 and 3.75 Å", "Bi1": "5 Sc at 2.95 to 3.11 Å, 3 Ca (1 at 3.08, 1 at 3.50 and 1 at 3.56 Å) and 1 Bi at 3.46 Å", "Bi2": "4 Sc at 3.01 to 3.17 Å and 4 Ca at 3.17 to 3.65 Å"}, "lowest_mixture_of_other_formulas": [{"formula": "ScBi", "space_group": "P6_3/mmc", "share_of_atoms": 0.556, "formation_energy_eV_per_atom": -0.864, "structure_is_from": "our own calculations"}, {"formula": "Ca5Bi3", "space_group": "Pnma", "share_of_atoms": 0.356, "formation_energy_eV_per_atom": -1.048, "structure_is_from": "the Materials Project"}, {"formula": "Sc5Bi3", "space_group": "Pnma", "share_of_atoms": 0.089, "formation_energy_eV_per_atom": -0.734, "structure_is_from": "the Materials Project"}], "energy_above_that_mixture_meV_per_atom": -2}, "notes_on_the_results": {"notes": ["The values with spin–orbit coupling rest on a further run, with no atom moved and the spins started along c. All the others leave it out. In our tests on four compounds of Pb, formation energies lay 0.12 eV per atom below measured enthalpies on average without the coupling, and 0.03 below with it. The coupling's change in the states at the Fermi level is only rough, above all near a band's edge, since its tetrahedra aren't corrected for the bands' curvature.", "DFT often gives a metal weak moments that the real one lacks, so this one's may not be real."]}, "run_times": {"relaxation_and_ground_state": ["The learned potential PET-MAD, first guess at the structure, which DFT may not use (18 atoms): 8 s on 4 vCPUs (Intel Xeon).", "r²SCAN+rVV10 single point, 15 runs: from 10 s (18 atoms, 72 k-points, light settings) to 70 s (36 atoms, 96 k-points, spin-polarised) on 16 vCPUs (AMD EPYC), summing to 7.7 min.", "r²SCAN+rVV10 relaxation (18 atoms, 72 k-points, spin-polarised, 6 steps): 60 s on 16 vCPUs (AMD EPYC).", "r²SCAN+rVV10 single point with band energies (18 atoms, 192 k-points, bands at 160 k-points, spin-polarised): 87 s on 16 vCPUs (AMD EPYC).", "r²SCAN+rVV10 single point with density of states (18 atoms, 40 k-points, 320-point k-mesh for the density of states, spin-polarised): 36 s on 16 vCPUs (AMD EPYC).", "r²SCAN+rVV10+SOC single point with density of states (18 atoms, 40 k-points, 320-point k-mesh for the density of states): 3.2 min on 16 vCPUs (AMD EPYC).", "Together these used 3.7 vCPU-hours."]}}